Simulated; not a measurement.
{"material": "amorphous Ga₀.₈Al₀.₂O₁.₅ on monolayer MoTe₂", "family": "amorphous insulators on monolayer channels", "design": {"channel": "MoTe2", "host": "Ga", "guest": "Al", "share": 0.2, "nitrogen": 0}, "what": "band alignment of amorphous Ga₀.₈Al₀.₂O₁.₅ and monolayer MoTe₂, as the mean of 16 stacks", "method": "A stack is periodic, with one perfect trigonal prismatic sheet of 12 formula units between the two faces of a film of the insulator. The film was melted and quenched alone by the learned potential PET-MAD, with every mass set to 25 u, and four hydrogens on each face, which extra anions balance (two H₂O in an oxide). Restraints kept it within 21 Å, the anions apart, and each hydrogen on an anion near its face. That potential, with D3's dispersion, laid the sheet on the film and set the stack's height. Then r²SCAN+rVV10 relaxed its atoms for up to about eight steps at Γ, and r²SCAN at one other k-point lined up the sheet and the film's middle by the potentials at their atoms. The insulator's edges are medians over 6 cells of the glass alone, which PET-MAD quenched and r²SCAN relaxed. They are from PBE0 with 1/ε∞ of exact exchange, in one snapshot of PET-MAD's zero-point and 300 K vibrations. The sheet is cut from the 2H crystal, as r²SCAN+rVV10 relaxes that. Its edges are the free sheet's in HSE06, each moved as spin–orbit coupling moves r²SCAN's. The code is our DFT code, but for the crystal, the spin–orbit shifts and the glass's ε∞, which are VASP's. The optical permittivity is from r²SCAN in VASP.", "check_against_measurements": {"summary": "This method failed its check, against 20 barriers for holes by photoemission on MoS₂ and WS₂ of one or more layers. A change of insulator was 1.31 eV off (root mean square), where 0.5 was allowed and predicting no change gives 1.28. The values were 1.0 eV off, and the worst, one each of TiO₂ and ZnO, 2.5 eV. Three changes of channel on silica were 0.95 eV off, against 0.57. Six conduction edges by internal photoemission were from 0.4 eV too low to 1.4 eV too high. These figures are from before hydrogen was tethered to the anions in the melt. The channel's gap, which the barrier for electrons subtracts, is unchecked, as are the density, the permittivity and the bonds.", "properties": {}}, "caveats": ["The barriers rest on the dipoles of the film's faces, which the potential and the assumed amount of hydrogen set, and the standard errors leave that out. The potential feels no long-range field, and nothing keeps a film unpolarised. So a stack's barriers are for the film's middle, between faces whose own can differ by 2 eV. An insulator that is grown on a sheet may meet it quite differently, and its screening of the sheet's gap isn't included.", "A stack has a gap if r²SCAN gives it over 0.3 eV at its one k-point. The others are averaged in, and the mean is unsound if they are the majority.", "By our own rule, a cell is partly crystallised if its cations' strongest Bragg peak is over half a perfect crystal's. Glassy ones have 0.15 to 0.4 of it, and some lie between.", "The hybrid's gaps of these glasses can miss those of real films by about 2 eV either way. Silica's is 9.9 eV against a measured 8.9 (Afanas'ev and Stesmans, 2000).", "The quick quench leaves defects in some films, such as molecules of water, or silicon with under four anions."], "percent_of_stacks_with_a_gap": 93.75, "channel_gap_ev": 1.373, "values": {"electron_barrier_ev": -0.2, "hole_barrier_ev": 3.839, "insulator_gap_ev": 5.012, "density_g_cm3": 4.537, "optical_permittivity": 3.22}, "standard_errors_of_sampling": {"electron_barrier_ev": 0.126, "hole_barrier_ev": 0.121, "insulator_gap_ev": 0.098, "density_g_cm3": 0.034, "optical_permittivity": 0.023}, "standard_deviation_between_stacks_ev": 0.43, "with_the_glass_edges_from": {"r2scan": {"electron_barrier_ev": -0.963, "hole_barrier_ev": 2.353}, "hse06": {"electron_barrier_ev": -0.623, "hole_barrier_ev": 3.172}, "dielectric_dependent_pbe0_at_rest": {"electron_barrier_ev": -0.085, "hole_barrier_ev": 3.974}}, "partly_crystallised_but_counted_with_the_rest": {"stacks": "0 of 16", "cells_of_the_glass": "0 of 6"}, "estimate_for_four_sheets": {"how": "No such stack was calculated. Four free sheets' edges are placed by the potentials at their outermost sheet's atoms, in the monolayer's line-up. They are from a 6×6 k-mesh, which can widen the gap by about 0.1 eV.", "electron_barrier_ev": -0.18, "hole_barrier_ev": 3.832, "channel_gap_ev": 1.36}, "definitions": "The barrier for holes is the channel's valence edge less the insulator's, and that for electrons is the insulator's conduction edge less the channel's. By our own rule, the glass's valence edge passes over one filled level for every 20 anions, which in oxides usually puts it 0.2 to 0.7 eV under the highest, and with nitrogen can put it further. Its conduction edge passes over up to as many empty levels that are spread over fewer than ten atoms.", "run_times": ["r²SCAN and HSE06 on the channel in our DFT code, 2 runs (3 to 12 atoms): 17 to 235 s each on 16 vCPUs (AMD EPYC, Intel Xeon).", "melt, quench and vibrations of the glass with PET-MAD, 6 runs (125 atoms): 2,249 to 2,821 s each on 4 vCPUs (AMD EPYC).", "r²SCAN relaxation of the glass in our DFT code, 6 runs (125 atoms): 115 to 425 s each on 16 vCPUs (AMD EPYC, Intel Xeon).", "levels of the glass in our DFT code, once with HSE06 and twice with dielectric-dependent PBE0, 6 runs (125 atoms): 427 to 849 s each on 16 vCPUs (AMD EPYC, Intel Xeon).", "melt and quench of the film with PET-MAD, 16 runs (187 atoms): 1,332 to 4,235 s each on 4 vCPUs (AMD EPYC, Intel Xeon).", "relaxation of the sheet on the film with PET-MAD and D3, 16 runs (223 atoms): 534 to 2,017 s each on 4 vCPUs (AMD EPYC).", "r²SCAN+rVV10 relaxation of the stack in our DFT code, 16 runs (223 atoms): 117 to 391 s each on 16 vCPUs (AMD EPYC, Intel Xeon)."]}